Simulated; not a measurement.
{"pair": "Fe–I", "atomic_numbers": [26, 53], "series": ["Short-range repulsion between Fe and another atom", "Short-range repulsion between I and another atom"], "about": "The energy of two neutral atoms as they're pushed together, over that of the separate atoms in the same method. It sets how an ion scatters and slows in plasma etching, sputtering and implantation. Each value is that of the lowest electronic state found with the nuclei at rest. A real collision can be too fast to stay in that state, and can eject electrons, and in a solid the neighbours change the last few eV.", "method": "All-electron calculations in PySCF, spin-unrestricted, with scalar relativity (spin-free X2C), Gaussian nuclei, density fitting and no spin–orbit coupling. The basis is Dyall's uncontracted all-electron triple-zeta one, to which we added even-tempered diffuse functions, and d and f functions in its gaps. It has no counterpoise correction. Of the functionals, r²SCAN is the main one, and only ωB97M-V has a term for dispersion.", "search": "At each distance r²SCAN searched the spins and the numbers of filled σ, π, δ and φ orbitals, in the like double-zeta basis, with real orbitals and the symmetry C2v. It moved one electron at a time, tried the neighbouring distances' configurations and orbitals, and tried opposite spins on the two atoms. The other methods ranked up to twelve of its configurations within 2 eV of its lowest, in that basis. Its own lowest few and each of theirs were then run in the triple-zeta basis, where each method gives its lowest. They all start from r²SCAN's orbitals, so they can miss a state that it puts higher or lacks, as where Hartree–Fock would part the two spins further, or slide into another of the same symmetry. No solution's stability was tested, so one may be a saddle point, and too high. For each free atom, up to eight within 2 eV were run in every method. A d-block atom was also run from every high-spin filling of its s and d orbitals, and of their hybrids. Under about 100 eV, Hartree–Fock then made a like search of its own for the pair, and gives the lower of its two results. MP2 and CCSD(T) weren't run on that search's states.", "correlated_methods": "CCSD(T) is unrestricted MP2 in the triple-zeta basis, plus the difference between CCSD(T) and MP2 in the double-zeta one, without its highest empty orbitals. For the pair it's the lowest over the configurations that are lowest in r²SCAN, ωB97M-V or MP2. A run with an amplitude over 0.6 has broken down, and isn't counted, for the pair or for an atom. CCSD(T) also needs the same Hartree–Fock determinant in both bases. So under 100 eV it isn't given where a jump in the difference between their MP2 correlation energies suggests otherwise, as at about 0.2% of points. MP2 and CCSD(T) correlate the outer 15 of the 79 electrons, and are given only at distances where a gap still lies between those and the rest. In MP2 tests of four heavy pairs that freeze shallow shells, that raised the repulsion by up to 4% at 20 to 110 eV, and by up to 16% at a few eV.", "formulas": "ZBL, Kr–C and Molière aren't calculations of this pair. They're the general screened Coulomb formulas that simulators of sputtering and implantation use, with the last two on Firsov's screening length, as in SDTrimSP's manual (Mutzke et al., report IPP 2019-02).", "numerical_checks": "A sample of 89 pairs was searched again, about twice as widely. Atoms with open d shells are the hardest to search, and there is one such atom in 39 of those pairs, and two in 14. Of the sample's 1845 distances, the second search was over 0.05 eV lower at 5 (at worst by 0.08 eV, for Mg–La at 2.2 Å, or 4% of its energy of 2.11 eV), and the first at 4 (at worst by 0.12 eV, for Br–Zr at 2 Å, or 7.1% of its energy of -1.67 eV). At 24 test geometries of 12 pairs, a much finer grid, exact integrals on the same density, and dropping fewer nearly dependent functions each moved r²SCAN's repulsion by at most 0.004 eV, and at most 0.7%.", "lab_check": "This sort of pair hasn't been checked against measurements, which we have only for pairs of noble gases. Pairs of noble gases missed our check against 26 curves of 14 pairs, which were fitted to the scattering of fast beams between 1954 and 1974, and mostly come from one review (Leonas, Sov. Phys. Usp. 15, 266 (1973)). At the middles of those curves, from 0.4 to 78 eV, r²SCAN's closest approach is off by a mean 5.4% (the mark was 5%, the signed mean is +3.7% and the worst 13%), CCSD(T)'s by 5.4% and the ZBL formula's by 9.7%. In its changes between pairs, of a mean 0.61 Å, r²SCAN is off by 21% (the mark was a third), with the right sign in 219 of the 222 over 0.1 Å.", "doubts": ["Some of these results are doubtful; see the notes after them."], "free_atoms_in_r²SCAN": {"Fe": {"spin": 4, "highest_filled_level_eV": -4.53}, "I": {"spin": 1, "highest_filled_level_eV": -7.0}}, "energies_eV": [{"distance_Å": 0.3, "r²SCAN": 8572.3, "LDA": 8549.3, "PBE0": 8567.4, "ωB97M-V": 8572.6, "Hartree–Fock": 8585.1, "ZBL": 8765.6, "Kr–C": 8438.1, "Molière": 8877.0}, {"distance_Å": 0.35, "r²SCAN": 5793.4, "LDA": 5773.7, "PBE0": 5789.7, "ωB97M-V": 5794.5, "Hartree–Fock": 5806.0, "ZBL": 5895.0, "Kr–C": 5678.0, "Molière": 6237.8}, {"distance_Å": 0.4, "r²SCAN": 4058.4, "LDA": 4040.4, "PBE0": 4055.1, "ωB97M-V": 4059.4, "Hartree–Fock": 4071.3, "ZBL": 4101.9, "Kr–C": 3943.5, "Molière": 4522.4}, {"distance_Å": 0.45, "r²SCAN": 2920.7, "LDA": 2905.7, "PBE0": 2918.5, "ωB97M-V": 2922.1, "Hartree–Fock": 2934.1, "ZBL": 2933.3, "Kr–C": 2809.5, "Molière": 3352.8}, {"distance_Å": 0.5, "r²SCAN": 2097.3, "LDA": 2085.0, "PBE0": 2095.5, "ωB97M-V": 2098.7, "Hartree–Fock": 2108.3, "MP2": 2103.3, "CCSD(T)": 2104.0, "ZBL": 2144.8, "Kr–C": 2044.4, "Molière": 2526.9}, {"distance_Å": 0.6, "r²SCAN": 1124.7, "LDA": 1116.0, "PBE0": 1124.1, "ωB97M-V": 1126.5, "Hartree–Fock": 1134.8, "MP2": 1130.2, "CCSD(T)": 1131.0, "ZBL": 1208.1, "Kr–C": 1139.1, "Molière": 1486.1}, {"distance_Å": 0.7, "r²SCAN": 654.2, "LDA": 647.5, "PBE0": 654.3, "ωB97M-V": 656.4, "Hartree–Fock": 664.5, "MP2": 660.0, "CCSD(T)": 661.0, "ZBL": 717.1, "Kr–C": 668.9, "Molière": 902.3}, {"distance_Å": 0.8, "r²SCAN": 404.3, "LDA": 398.6, "PBE0": 404.7, "ωB97M-V": 406.4, "Hartree–Fock": 414.8, "MP2": 409.5, "CCSD(T)": 410.8, "ZBL": 442.5, "Kr–C": 408.4, "Molière": 560.0}, {"distance_Å": 0.9, "r²SCAN": 256.8, "LDA": 251.8, "PBE0": 257.4, "ωB97M-V": 258.7, "Hartree–Fock": 267.2, "MP2": 261.6, "CCSD(T)": 262.7, "ZBL": 281.5, "Kr–C": 256.7, "Molière": 353.3}, {"distance_Å": 1.0, "r²SCAN": 162.5, "LDA": 158.1, "PBE0": 163.0, "ωB97M-V": 163.9, "Hartree–Fock": 172.0, "MP2": 165.6, "CCSD(T)": 167.0, "ZBL": 183.6, "Kr–C": 164.8, "Molière": 225.7}, {"distance_Å": 1.1, "r²SCAN": 102.8, "LDA": 98.75, "PBE0": 103.5, "ωB97M-V": 104.3, "Hartree–Fock": 112.2, "MP2": 104.5, "CCSD(T)": 106.1, "ZBL": 122.4, "Kr–C": 107.6, "Molière": 145.6}, {"distance_Å": 1.2, "r²SCAN": 66.72, "LDA": 63.19, "PBE0": 67.52, "ωB97M-V": 68.35, "Hartree–Fock": 74.46, "MP2": 68.28, "CCSD(T)": 69.63, "ZBL": 83.14, "Kr–C": 71.19, "Molière": 94.77}, {"distance_Å": 1.3, "r²SCAN": 43.31, "LDA": 40.57, "PBE0": 43.92, "ωB97M-V": 44.56, "Hartree–Fock": 49.92, "MP2": 44.96, "CCSD(T)": 45.45, "ZBL": 57.47, "Kr–C": 47.55, "Molière": 62.1}, {"distance_Å": 1.4, "r²SCAN": 27.23, "LDA": 24.81, "PBE0": 27.82, "ωB97M-V": 28.36, "Hartree–Fock": 33.26, "MP2": 28.6, "CCSD(T)": 29.05, "ZBL": 40.36, "Kr–C": 32.01, "Molière": 40.94}, {"distance_Å": 1.5, "r²SCAN": 16.7, "LDA": 14.56, "PBE0": 17.26, "ωB97M-V": 17.71, "Hartree–Fock": 22.25, "MP2": 17.86, "CCSD(T)": 18.3, "ZBL": 28.76, "Kr–C": 21.69, "Molière": 27.12}, {"distance_Å": 1.6, "r²SCAN": 9.726, "LDA": 7.819, "PBE0": 10.26, "ωB97M-V": 10.63, "Hartree–Fock": 14.85, "MP2": 10.71, "CCSD(T)": 11.14, "ZBL": 20.77, "Kr–C": 14.78, "Molière": 18.05}, {"distance_Å": 1.8, "r²SCAN": 2.0, "LDA": 0.51, "PBE0": 2.457, "ωB97M-V": 2.707, "Hartree–Fock": 5.921, "MP2": 2.695, "CCSD(T)": 3.15, "ZBL": 11.22, "Kr–C": 6.946, "Molière": 8.085}, {"distance_Å": 2.0, "r²SCAN": -1.313, "LDA": -2.464, "PBE0": -0.93, "ωB97M-V": -0.765, "Hartree–Fock": 1.34, "MP2": -0.082, "ZBL": 6.301, "Kr–C": 3.31, "Molière": 3.667}, {"distance_Å": 2.2, "r²SCAN": -2.564, "LDA": -3.457, "PBE0": -2.244, "ωB97M-V": -2.126, "Hartree–Fock": -0.919, "MP2": -1.646, "CCSD(T)": -1.546, "ZBL": 3.652, "Kr–C": 1.594, "Molière": 1.68}], "closest_approach": {"about": "The turning point of a head-on collision with that energy in the centre-of-mass frame, by interpolating each method's energies.", "values": [{"energy_eV": 1, "distance_Å": {"r²SCAN": 1.844, "LDA": 1.779, "PBE0": 1.866, "ωB97M-V": 1.877, "Hartree–Fock": 2.021, "MP2": 1.904, "ZBL": 2.71, "Kr–C": 2.329, "Molière": 2.334}, "formulas'_errors_in_%_of_r²SCAN's_distance": {"ZBL": 46.9, "Kr–C": 26.3, "Molière": 26.6}, "of_the_methods_but_Hartree–Fock": {"spread_in_%_of_r²SCAN's_distance": 6.8, "against_ZBL": "all stop the atoms closer together"}}, {"energy_eV": 3, "distance_Å": {"r²SCAN": 1.762, "LDA": 1.71, "PBE0": 1.779, "ωB97M-V": 1.789, "Hartree–Fock": 1.912, "MP2": 1.787, "ZBL": 2.274, "Kr–C": 2.027, "Molière": 2.051}, "formulas'_errors_in_%_of_r²SCAN's_distance": {"ZBL": 29.1, "Kr–C": 15.0, "Molière": 16.4}, "of_the_methods_but_Hartree–Fock": {"spread_in_%_of_r²SCAN's_distance": 4.5, "against_ZBL": "all stop the atoms closer together"}}, {"energy_eV": 10, "distance_Å": {"r²SCAN": 1.595, "LDA": 1.563, "PBE0": 1.605, "ωB97M-V": 1.611, "Hartree–Fock": 1.692, "MP2": 1.612, "CCSD(T)": 1.62, "ZBL": 1.839, "Kr–C": 1.703, "Molière": 1.747}, "formulas'_errors_in_%_of_r²SCAN's_distance": {"ZBL": 15.3, "Kr–C": 6.8, "Molière": 9.5}, "of_the_methods_but_Hartree–Fock": {"spread_in_%_of_r²SCAN's_distance": 3.6, "against_ZBL": "all stop the atoms closer together"}}, {"energy_eV": 30, "distance_Å": {"r²SCAN": 1.38, "LDA": 1.362, "PBE0": 1.384, "ωB97M-V": 1.388, "Hartree–Fock": 1.426, "MP2": 1.39, "CCSD(T)": 1.393, "ZBL": 1.487, "Kr–C": 1.417, "Molière": 1.475}, "formulas'_errors_in_%_of_r²SCAN's_distance": {"ZBL": 7.8, "Kr–C": 2.7, "Molière": 7.0}, "of_the_methods_but_Hartree–Fock": {"spread_in_%_of_r²SCAN's_distance": 2.2, "against_ZBL": "all stop the atoms closer together"}}, {"energy_eV": 100, "distance_Å": {"r²SCAN": 1.106, "LDA": 1.097, "PBE0": 1.108, "ωB97M-V": 1.11, "Hartree–Fock": 1.128, "MP2": 1.11, "CCSD(T)": 1.114, "ZBL": 1.152, "Kr–C": 1.118, "Molière": 1.187}, "formulas'_errors_in_%_of_r²SCAN's_distance": {"ZBL": 4.1, "Kr–C": 1.0, "Molière": 7.3}, "of_the_methods_but_Hartree–Fock": {"spread_in_%_of_r²SCAN's_distance": 1.5, "against_ZBL": "all stop the atoms closer together"}}, {"energy_eV": 300, "distance_Å": {"r²SCAN": 0.866, "LDA": 0.862, "PBE0": 0.866, "ωB97M-V": 0.867, "Hartree–Fock": 0.873, "MP2": 0.869, "CCSD(T)": 0.87, "ZBL": 0.886, "Kr–C": 0.866, "Molière": 0.936}, "formulas'_errors_in_%_of_r²SCAN's_distance": {"ZBL": 2.3, "Kr–C": 0.0, "Molière": 8.2}, "of_the_methods_but_Hartree–Fock": {"spread_in_%_of_r²SCAN's_distance": 1.0, "against_ZBL": "all stop the atoms closer together"}}, {"energy_eV": 1000, "distance_Å": {"r²SCAN": 0.621, "LDA": 0.619, "PBE0": 0.621, "ωB97M-V": 0.621, "Hartree–Fock": 0.622, "MP2": 0.622, "CCSD(T)": 0.622, "ZBL": 0.635, "Kr–C": 0.624, "Molière": 0.679}, "formulas'_errors_in_%_of_r²SCAN's_distance": {"ZBL": 2.4, "Kr–C": 0.5, "Molière": 9.4}, "of_the_methods_but_Hartree–Fock": {"spread_in_%_of_r²SCAN's_distance": 0.4, "against_ZBL": "all stop the atoms closer together"}}, {"energy_eV": 3000, "distance_Å": {"r²SCAN": 0.4459, "LDA": 0.4451, "PBE0": 0.4458, "ωB97M-V": 0.446, "Hartree–Fock": 0.4466, "ZBL": 0.4465, "Kr–C": 0.4401, "Molière": 0.4694}, "formulas'_errors_in_%_of_r²SCAN's_distance": {"ZBL": 0.1, "Kr–C": -1.3, "Molière": 5.3}, "of_the_methods_but_Hartree–Fock": {"spread_in_%_of_r²SCAN's_distance": 0.2, "against_ZBL": "all stop the atoms closer together"}}]}, "momentum_transfer_cross_section": {"about": "The classical scattering integral of 1 − cos θ over the impact area, at that energy in the centre-of-mass frame, by our own quadrature. A calculated curve counts only where it's positive, so the pair's attraction is left out. The nuclear stopping is the energy that the moving atom loses to one at rest, integrated over the impact area, and so is that area times half its loss in a head-on collision. It's for the elements' mean masses, and leaves out electronic stopping.", "values": [{"energy_eV": 100, "area_Å²": {"r²SCAN": 4.47, "LDA": 4.39, "PBE0": 4.49, "ωB97M-V": 4.51, "Hartree–Fock": 4.67, "MP2": 4.51, "CCSD(T)": 4.54, "ZBL": 4.86, "Kr–C": 4.54, "Molière": 5.05}, "formulas'_errors_in_%_of_r²SCAN's_area": {"ZBL": 8.6, "Kr–C": 1.5, "Molière": 13.0}, "nuclear_stopping": {"Fe on I": {"energy_in_the_laboratory_eV": 144, "eV_Å²": {"r²SCAN": 273.0, "ZBL": 297.0}}, "I on Fe": {"energy_in_the_laboratory_eV": 327, "eV_Å²": {"r²SCAN": 621.0, "ZBL": 675.0}}}}, {"energy_eV": 300, "area_Å²": {"r²SCAN": 2.81, "LDA": 2.79, "PBE0": 2.82, "ωB97M-V": 2.82, "Hartree–Fock": 2.88, "MP2": 2.84, "CCSD(T)": 2.84, "ZBL": 2.95, "Kr–C": 2.81, "Molière": 3.24}, "formulas'_errors_in_%_of_r²SCAN's_area": {"ZBL": 4.6, "Kr–C": -0.1, "Molière": 15.3}, "nuclear_stopping": {"Fe on I": {"energy_in_the_laboratory_eV": 432, "eV_Å²": {"r²SCAN": 516.0, "ZBL": 540.0}}, "I on Fe": {"energy_in_the_laboratory_eV": 982, "eV_Å²": {"r²SCAN": 1170.0, "ZBL": 1230.0}}}}, {"energy_eV": 1000, "area_Å²": {"r²SCAN": 1.51, "LDA": 1.5, "PBE0": 1.51, "ωB97M-V": 1.51, "Hartree–Fock": 1.52, "MP2": 1.51, "CCSD(T)": 1.52, "ZBL": 1.57, "Kr–C": 1.52, "Molière": 1.8}, "formulas'_errors_in_%_of_r²SCAN's_area": {"ZBL": 4.5, "Kr–C": 0.6, "Molière": 19.3}, "nuclear_stopping": {"Fe on I": {"energy_in_the_laboratory_eV": 1440, "eV_Å²": {"r²SCAN": 921.0, "ZBL": 962.0}}, "I on Fe": {"energy_in_the_laboratory_eV": 3272, "eV_Å²": {"r²SCAN": 2090.0, "ZBL": 2190.0}}}}, {"energy_eV": 3000, "area_Å²": {"r²SCAN": 0.796, "LDA": 0.793, "PBE0": 0.795, "ωB97M-V": 0.796, "Hartree–Fock": 0.798, "ZBL": 0.813, "Kr–C": 0.787, "Molière": 0.92}, "formulas'_errors_in_%_of_r²SCAN's_area": {"ZBL": 2.1, "Kr–C": -1.1, "Molière": 15.6}, "nuclear_stopping": {"Fe on I": {"energy_in_the_laboratory_eV": 4320, "eV_Å²": {"r²SCAN": 1460.0, "ZBL": 1490.0}}, "I on Fe": {"energy_in_the_laboratory_eV": 9817, "eV_Å²": {"r²SCAN": 3320.0, "ZBL": 3390.0}}}}]}, "electronic_states": {"about": "In r²SCAN. The screening is the energy as a share of the bare nuclei's repulsion. The spin is the excess of electrons with one spin over those with the other, or 2S. Where S² is well over S(S + 1), the determinant mixes several spin states, and its spin needn't be the true ground state's. Other methods' spins are given where their lowest configuration's differs. A dipole is positive if the second atom's end is. The next configuration's energy is over the lowest's, and is given only where one that was run lies within 1 eV. It has to differ in its numbers of σ, π, δ or φ electrons, or of doubly filled orbitals.", "values": [{"distance_Å": 0.3, "screening": 0.13, "electrons": "31 σ, 32 π, 12 δ, 4 φ", "spin": 1, "S²": 0.76, "highest_filled_level_eV": -3.15, "dipole_D": 0.33, "starts_tried": 9}, {"distance_Å": 0.35, "screening": 0.102, "electrons": "31 σ, 34 π, 12 δ, 2 φ", "spin": 5, "S²": 8.76, "highest_filled_level_eV": -4.62, "dipole_D": 0.8, "spin_in_other_methods": {"LDA": 3}, "next_configuration_eV": 0.34, "starts_tried": 20}, {"distance_Å": 0.4, "screening": 0.0818, "electrons": "31 σ, 36 π, 12 δ", "spin": 1, "S²": 0.76, "highest_filled_level_eV": -5.77, "dipole_D": 1.02, "starts_tried": 9}, {"distance_Å": 0.45, "screening": 0.0662, "electrons": "31 σ, 36 π, 12 δ", "spin": 1, "S²": 0.76, "highest_filled_level_eV": -6.88, "dipole_D": -1.73, "starts_tried": 7}, {"distance_Å": 0.5, "screening": 0.0528, "electrons": "32 σ, 35 π, 12 δ", "spin": 1, "S²": 0.76, "highest_filled_level_eV": -6.02, "dipole_D": -0.37, "next_configuration_eV": 0.15, "starts_tried": 6}, {"distance_Å": 0.6, "screening": 0.034, "electrons": "32 σ, 35 π, 12 δ", "spin": 1, "S²": 0.76, "highest_filled_level_eV": -5.83, "dipole_D": -0.69, "next_configuration_eV": 0.25, "starts_tried": 6}, {"distance_Å": 0.7, "screening": 0.0231, "electrons": "31 σ, 36 π, 12 δ", "spin": 1, "S²": 0.75, "highest_filled_level_eV": -5.93, "dipole_D": -2.12, "starts_tried": 6}, {"distance_Å": 0.8, "screening": 0.0163, "electrons": "31 σ, 36 π, 12 δ", "spin": 1, "S²": 0.76, "highest_filled_level_eV": -5.22, "dipole_D": -0.33, "starts_tried": 6}, {"distance_Å": 0.9, "screening": 0.0116, "electrons": "31 σ, 36 π, 12 δ", "spin": 1, "S²": 0.76, "highest_filled_level_eV": -5.34, "dipole_D": -0.22, "starts_tried": 6}, {"distance_Å": 1.0, "screening": 0.00819, "electrons": "31 σ, 36 π, 12 δ", "spin": 1, "S²": 0.75, "highest_filled_level_eV": -5.89, "dipole_D": -0.56, "next_configuration_eV": 0.28, "starts_tried": 13}, {"distance_Å": 1.1, "screening": 0.0057, "electrons": "32 σ, 35 π, 12 δ", "spin": 1, "S²": 0.76, "highest_filled_level_eV": -4.83, "dipole_D": -0.01, "starts_tried": 15}, {"distance_Å": 1.2, "screening": 0.00404, "electrons": "33 σ, 34 π, 12 δ", "spin": 3, "S²": 3.76, "highest_filled_level_eV": -4.9, "dipole_D": 0.42, "spin_in_other_methods": {"ωB97M-V": 1, "Hartree–Fock": 1, "CCSD(T)": "1, though it failed on another state, which may be lower"}, "next_configuration_eV": 0.27, "starts_tried": 22}, {"distance_Å": 1.3, "screening": 0.00284, "electrons": "34 σ, 34 π, 11 δ", "spin": 3, "S²": 3.76, "highest_filled_level_eV": -5.1, "dipole_D": -0.78, "next_configuration_eV": 0.62, "starts_tried": 18}, {"distance_Å": 1.4, "screening": 0.00192, "electrons": "34 σ, 34 π, 11 δ", "spin": 3, "S²": 3.77, "highest_filled_level_eV": -5.34, "dipole_D": -1.37, "starts_tried": 18}, {"distance_Å": 1.5, "screening": 0.00126, "electrons": "34 σ, 34 π, 11 δ", "spin": 3, "S²": 3.77, "highest_filled_level_eV": -4.85, "dipole_D": -1.71, "next_configuration_eV": 0.92, "starts_tried": 16}, {"distance_Å": 1.6, "screening": 0.000784, "electrons": "34 σ, 34 π, 11 δ", "spin": 3, "S²": 3.77, "highest_filled_level_eV": -4.56, "dipole_D": -1.95, "next_configuration_eV": 0.74, "starts_tried": 18}, {"distance_Å": 1.8, "screening": 0.000181, "electrons": "34 σ, 34 π, 11 δ", "spin": 3, "S²": 3.77, "highest_filled_level_eV": -4.28, "dipole_D": -2.4, "spin_in_other_methods": {"Hartree–Fock": 5}, "next_configuration_eV": 0.49, "starts_tried": 17}, {"distance_Å": 2.0, "screening": -0.000132, "electrons": "34 σ, 34 π, 11 δ", "spin": 3, "S²": 3.78, "highest_filled_level_eV": -4.21, "dipole_D": -2.91, "spin_in_other_methods": {"Hartree–Fock": 5}, "next_configuration_eV": 0.35, "starts_tried": 21}, {"distance_Å": 2.2, "screening": -0.000284, "electrons": "34 σ, 34 π, 11 δ", "spin": 3, "S²": 3.84, "highest_filled_level_eV": -4.28, "dipole_D": -3.4, "spin_in_other_methods": {"Hartree–Fock": 5, "MP2": 5}, "next_configuration_eV": 0.27, "starts_tried": 21}]}, "convergence_with_the_basis": [{"distance_Å": 0.45, "r²SCAN_eV": {"double_zeta": 2970.1, "triple_zeta": 2920.7, "quadruple_zeta": 2911.3}, "triple_over_quadruple_in_%": 0.3}, {"distance_Å": 0.9, "r²SCAN_eV": {"double_zeta": 261.3, "triple_zeta": 256.8, "quadruple_zeta": 256.1}, "triple_over_quadruple_in_%": 0.3}, {"distance_Å": 1.4, "r²SCAN_eV": {"double_zeta": 27.67, "triple_zeta": 27.23, "quadruple_zeta": 27.11}, "triple_over_quadruple_in_%": 0.4}, {"distance_Å": 1.8, "r²SCAN_eV": {"double_zeta": 2.107, "triple_zeta": 2.0, "quadruple_zeta": 1.966}, "triple_over_quadruple_in_%": 1.8}], "against_VASP": {"about": "How close VASP's PAW files can come. These are other runs than those above: r²SCAN without spin and with Fermi smearing of 0.3 eV, for the pair and its atoms, so that both codes treat spin and occupations alike. The values are free energies. VASP had its PBE-made files, a cubic box of 11 Å and the stated cutoff. Its error is against PySCF with all electrons, and includes those of its frozen cores, its overlapping spheres, its cutoff and its box, and that of PySCF's basis. The box's reached 3.5% in tests with Cs, at 3 eV. VASP's error is given as a percentage only where the all-electron repulsion is over 3 eV. A null is a run that didn't converge or finish, as VASP's may not where its spheres overlap far.", "values": [{"distance_Å": 1.0, "all_electrons_eV": 159.7, "VASP_eV": {"Fe and I at 400 eV": 38.32, "Fe_pv and I at 400 eV": 37.68, "Fe_sv_GW and I_sv_GW at 900 eV": 155.9}, "error_in_%": {"Fe and I at 400 eV": -76.0, "Fe_pv and I at 400 eV": -76.4, "Fe_sv_GW and I_sv_GW at 900 eV": -2.4}}, {"distance_Å": 1.1, "all_electrons_eV": 99.96, "VASP_eV": {"Fe and I at 400 eV": 31.39, "Fe_pv and I at 400 eV": 29.52, "Fe_sv_GW and I_sv_GW at 900 eV": 98.52}, "error_in_%": {"Fe and I at 400 eV": -68.6, "Fe_pv and I at 400 eV": -70.5, "Fe_sv_GW and I_sv_GW at 900 eV": -1.4}}, {"distance_Å": 1.2, "all_electrons_eV": 64.13, "VASP_eV": {"Fe and I at 400 eV": 27.38, "Fe_pv and I at 400 eV": 26.24, "Fe_sv_GW and I_sv_GW at 900 eV": 64.22}, "error_in_%": {"Fe and I at 400 eV": -57.3, "Fe_pv and I at 400 eV": -59.1, "Fe_sv_GW and I_sv_GW at 900 eV": 0.2}}, {"distance_Å": 1.3, "all_electrons_eV": 41.14, "VASP_eV": {"Fe and I at 400 eV": 23.09, "Fe_pv and I at 400 eV": 22.73, "Fe_sv_GW and I_sv_GW at 900 eV": 41.24}, "error_in_%": {"Fe and I at 400 eV": -43.9, "Fe_pv and I at 400 eV": -44.7, "Fe_sv_GW and I_sv_GW at 900 eV": 0.2}}, {"distance_Å": 1.4, "all_electrons_eV": 25.45, "VASP_eV": {"Fe and I at 400 eV": 17.5, "Fe_pv and I at 400 eV": 17.62, "Fe_sv_GW and I_sv_GW at 900 eV": 25.55}, "error_in_%": {"Fe and I at 400 eV": -31.3, "Fe_pv and I at 400 eV": -30.8, "Fe_sv_GW and I_sv_GW at 900 eV": 0.4}}, {"distance_Å": 1.5, "all_electrons_eV": 15.15, "VASP_eV": {"Fe and I at 400 eV": 11.92, "Fe_pv and I at 400 eV": 12.23, "Fe_sv_GW and I_sv_GW at 900 eV": 15.14}, "error_in_%": {"Fe and I at 400 eV": -21.3, "Fe_pv and I at 400 eV": -19.3, "Fe_sv_GW and I_sv_GW at 900 eV": -0.1}}, {"distance_Å": 1.6, "all_electrons_eV": 8.362, "VASP_eV": {"Fe and I at 400 eV": 7.165, "Fe_pv and I at 400 eV": 7.42, "Fe_sv_GW and I_sv_GW at 900 eV": 8.309}, "error_in_%": {"Fe and I at 400 eV": -14.3, "Fe_pv and I at 400 eV": -11.3, "Fe_sv_GW and I_sv_GW at 900 eV": -0.6}}, {"distance_Å": 1.8, "all_electrons_eV": 0.975, "VASP_eV": {"Fe and I at 400 eV": 0.827, "Fe_pv and I at 400 eV": 0.862, "Fe_sv_GW and I_sv_GW at 900 eV": 0.929}}, {"distance_Å": 2.0, "all_electrons_eV": -2.062, "VASP_eV": {"Fe and I at 400 eV": -2.098, "Fe_pv and I at 400 eV": -2.102, "Fe_sv_GW and I_sv_GW at 900 eV": -2.087}}, {"distance_Å": 2.2, "all_electrons_eV": -3.109, "VASP_eV": {"Fe and I at 400 eV": -3.116, "Fe_pv and I at 400 eV": -3.116, "Fe_sv_GW and I_sv_GW at 900 eV": -3.119}}]}, "notes_on_the_results": {"doubts": ["CCSD(T) isn't given at 2 Å, where it probably missed its lowest state.", "At 1.2, 2.2 Å a coupled-cluster amplitude is over 0.25, so one determinant describes the pair poorly, and MP2 and CCSD(T) are less sure there."]}, "run_times": ["a free atom's levels in PySCF, in r²SCAN and then Hartree–Fock, to choose its frozen core, 2 runs (1 atoms): 9 to 10 s each on 16 vCPUs (AMD EPYC).", "all-electron runs of a free atom in PySCF: a search of its configurations in r²SCAN, and then LDA, PBE0, ωB97M-V, Hartree–Fock, MP2 and CCSD(T), 2 runs (1 atoms): 36 to 88 s each on 16 vCPUs (AMD EPYC).", "all-electron runs of the pair at each distance in PySCF: a search of its configurations in r²SCAN, and then LDA, PBE0, ωB97M-V, Hartree–Fock, MP2 and CCSD(T) (2 atoms): 4,518 s on 32 vCPUs (AMD EPYC).", "a search of the pair's configurations, in all-electron Hartree–Fock in PySCF (2 atoms): 4,251 s on 16 vCPUs (AMD EPYC).", "all-electron runs of a free atom in PySCF, from each high-spin filling of its s and d orbitals: r²SCAN, LDA, PBE0, ωB97M-V, Hartree–Fock, MP2 and CCSD(T) (1 atoms): 106 s on 16 vCPUs (AMD EPYC).", "all-electron r²SCAN single points without spin in PySCF, of the pair and its atoms (2 atoms): 195 s on 16 vCPUs (Intel Xeon)."]}